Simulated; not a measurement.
{"formula": "InNbO4", "space_group": "Cmmm", "property": "electronic permittivity and Born charges", "method": {"name": "HSE06 perturbation theory, with the ions held, on the structure from r²SCAN", "program": "dft", "known_error": "In our tests of HSE06 on 19 crystals without moments, the electronic permittivity was typically 2% from the measured one, and at worst 35% too low."}, "notes": ["The indices and the reflectance, at normal incidence, hold well below the gap and above the vibrations, and the polarisability is by Clausius and Mossotti's relation. A single permittivity is a mean over directions, and the single index and the reflectance follow from the mean electronic permittivity. The principal indices are listed lowest first, and the birefringence is their spread.", "Tensors have x along a and y in the plane of a and b, and a Born tensor is that of the atom at its site's listed position, with a row for each direction of the field. An element's sites are numbered in the structure's order.", "The remaining notes are on the crystal's structure and ground state.", "The gap in r²SCAN is typically 20 to 30% too narrow, by our tests."], "caution": "Some of these results are doubtful; see the notes after them.", "structure": {"cell": {"a": 6.753, "b": 6.974, "c": 3.148}, "sites": [["In", "2a", 0, 0, 0], ["Nb", "2c", 0.5, 0, 0.5], ["O", "4h", 0.2106, 0, 0.5], ["O", "4i", 0, 0.3182, 0]], "relaxed_in": "r²SCAN", "starting_structure": "a calculated one from the Alexandria database"}, "values": {"electronic_permittivity": 4.66, "refractive_index": 2.16, "principal_refractive_indices": [1.949, 2.23, 2.282], "birefringence": 0.334, "reflectance_below_the_gap": 0.135, "electronic_polarisability_Å3_per_formula_unit": 9.73, "electronic_permittivity_tensor": [[4.97, 0, 0], [0, 3.8, 0], [0, 0, 5.21]], "born_charges_e": [{"site": "In", "mean": 3.98, "tensor": [[4.39, 0, 0], [0, 4.11, 0], [0, 0, 3.44]]}, {"site": "Nb", "mean": 6.89, "tensor": [[7.5, 0, 0], [0, 4.26, 0], [0, 0, 8.93]]}, {"site": "O1", "mean": -2.66, "tensor": [[-4.69, 0, 0], [0, -1.23, 0], [0, 0, -2.07]]}, {"site": "O2", "mean": -2.77, "tensor": [[-1.25, 0, 0], [0, -2.95, 0], [0, 0, -4.12]]}]}, "ground_state": {"method": "r²SCAN", "program": "dft", "energy_above_hull_meV_per_atom": 55, "magnetic_order": "none"}, "notes_on_the_results": {"notes": ["The structure's stability wasn't tested in HSE06. In r²SCAN a vibration at Γ is imaginary, at 115i cm⁻¹.", "The remaining notes are on the crystal's structure and ground state.", "The crystal lies 55 meV per atom above another structure of this formula, a measured one (COD 1524100) in space group P2/c."]}, "run_times": {"this_property": ["HSE06 single point (6 atoms, 54 k-points): 4 s on 16 vCPUs (AMD EPYC).", "HSE06 DFPT permittivity and Born charges with their ground state (6 atoms, 54 k-points, further k-points of its own for the field's response): 15 s on 16 vCPUs (AMD EPYC).", "Together these used 5.1 vCPU-minutes."]}}